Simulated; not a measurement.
{"formula": "HgCdTe2", "space_group": "P3m1", "property": "Seebeck coefficient against doping and temperature", "of": {"carriers": "holes"}, "method": {"name": "Boltzmann equation at a constant relaxation time, on r²SCAN's bands with spin–orbit coupling and without rVV10", "program": "The DFT code and BoltzTraP2 26.3.1", "known_error": "In our tests on six undoped semimetals at 300 K, it had the wrong sign in four, and missed the measured coefficients by 9 to 177 μV/K. In later tests with the DFT code on ScAs and WSi₂, whose bands overlap by over 1 eV, it had the right signs, and missed their small coefficients by up to 7 μV/K. In our tests on 18 doped crystals with gaps under 1 eV in r²SCAN, it missed 76 measured coefficients by 24 μV/K in the median, and nine in ten by under 100."}, "notes": ["BoltzTraP2 interpolated the bands from 86 k-points that symmetry leaves distinct, and misses further points near the edges by about 5 meV.", "The undoped values hang on the gap, and the coefficient above all on the assumption that electrons and holes have the same relaxation time.", "Each mass is that of one parabolic band with as many holes and the same conductivity or Seebeck coefficient. Those are of the holes alone, and count the undoped crystal's own among them.", "The values without an axis are for grains of all orientations side by side.", "While one sign of carrier conducts, the coefficient depends on how the relaxation time changes with energy, and not on its length. The second set of values has scattering in proportion to the density of states, which in doped crystals missed measurements by more, nearly always falling short, and sometimes had the wrong sign.", "Doping only moves the Fermi level in the static crystal's bands, which is crude at 10²¹ per cm³. Phonon drag and polarons are left out, and whether the crystal can be so doped or so heated isn't calculated.", "The remaining notes are on the crystal's structure and ground state.", "With spin–orbit coupling a gap in r²SCAN+rVV10 is usually too narrow, so it needn't be nearer the real one than the gap without."], "caution": "Some of these results are doubtful; see the notes after them.", "structure": {"cell": {"a": 4.606, "c": 7.556}, "sites": [["Hg", "1a", 0, 0, 0], ["Cd", "1b", "1/3", "2/3", 0.4985], ["Te", "1a", 0, 0, 0.3747], ["Te", "1b", "1/3", "2/3", 0.8731]], "relaxed_in": "r²SCAN+rVV10", "starting_structure": "a calculated one from the Open Quantum Materials Database"}, "values": {"net_doping_per_cm3": [1e+18, 1e+19, 1e+20, 1e+21], "seebeck_coefficient_microvolt_per_K": {"300 K": [22, 202, 101, 25], "600 K": [-71, 127, 167, 51], "900 K": [-75, 14, 200, 78]}, "seebeck_coefficient_with_scattering_by_density_of_states_microvolt_per_K": {"300 K": [-124, -181, 41, 10], "600 K": [-54, -115, -103, 19], "900 K": [-42, -69, -143, 23]}, "seebeck_coefficient_by_axis_microvolt_per_K": {"a": {"300 K": [34, 194, 96, 26], "600 K": [-68, 126, 163, 53], "900 K": [-74, 15, 197, 79]}, "c": {"300 K": [-16, 234, 116, 23], "600 K": [-80, 128, 179, 48], "900 K": [-77, 13, 206, 74]}}, "conductivity_over_relaxation_time_1e18_per_ohm_m_s": {"300 K": [0.18, 0.53, 3.9, 33], "600 K": [0.79, 0.7, 3.8, 32], "900 K": [1.7, 1.4, 3.8, 31]}, "conductivity_over_relaxation_time_by_axis_1e18_per_ohm_m_s": {"a": {"300 K": [0.2, 0.63, 4.2, 35], "600 K": [0.86, 0.78, 4.1, 34], "900 K": [1.8, 1.5, 4.1, 33]}, "c": {"300 K": [0.12, 0.32, 3.1, 28], "600 K": [0.65, 0.55, 3.2, 27], "900 K": [1.4, 1.2, 3.3, 27]}}, "undoped_seebeck_coefficient_microvolt_per_K": {"300 K": -99, "600 K": -87, "900 K": -81}, "undoped_seebeck_coefficient_with_scattering_by_density_of_states_microvolt_per_K": {"300 K": -71, "600 K": -45, "900 K": -39}, "undoped_seebeck_coefficient_by_axis_microvolt_per_K": {"a": {"300 K": -94, "600 K": -85, "900 K": -81}, "c": {"300 K": -112, "600 K": -95, "900 K": -83}}, "undoped_conductivity_over_relaxation_time_1e18_per_ohm_m_s": {"300 K": 0.26, "600 K": 0.88, "900 K": 1.7}, "undoped_conductivity_over_relaxation_time_by_axis_1e18_per_ohm_m_s": {"a": {"300 K": 0.28, "600 K": 0.95, "900 K": 1.9}, "c": {"300 K": 0.2, "600 K": 0.73, "900 K": 1.5}}, "undoped_carriers_of_each_sign_per_cm3": {"300 K": 3.1e+17, "600 K": 1.8e+18, "900 K": 5e+18}, "fermi_level_below_the_valence_band_top_eV": {"300 K": [-0.05, 0.02, 0.12, 0.43], "600 K": [-0.13, -0.05, 0.09, 0.42], "900 K": [-0.19, -0.13, 0.05, 0.41]}, "conductivity_mass_in_electron_masses": {"300 K": [0.47, 0.55, 0.73, 0.86], "600 K": [0.66, 0.67, 0.74, 0.88], "900 K": [0.73, 0.74, 0.77, 0.9]}, "seebeck_mass_in_electron_masses": {"300 K": [0.45, 0.52, 0.79, 0.85], "600 K": [0.68, 0.7, 0.8, 0.87], "900 K": [0.78, 0.78, 0.82, 0.9]}, "highest_power_factor_over_relaxation_time_1e10_W_per_m_K2_s": {"300 K": 4.0, "600 K": 12, "900 K": 21}, "doping_at_that_power_factor_per_cm3": {"300 K": 1e+20, "600 K": 2e+20, "900 K": 4e+20}, "seebeck_coefficient_at_that_power_factor_microvolt_per_K": {"300 K": 96, "600 K": 118, "900 K": 127}, "with_a_coefficient_of_at_least_100_microvolt_per_K": {"highest_power_factor_over_relaxation_time_1e10_W_per_m_K2_s": {"300 K": 3.9}, "doping_at_that_power_factor_per_cm3": {"300 K": 1e+20}, "seebeck_coefficient_at_that_power_factor_microvolt_per_K": {"300 K": 101}}, "gap_of_these_bands_eV": 0.03}, "ground_state": {"method": "r²SCAN+rVV10", "program": "dft", "energy_above_hull_meV_per_atom": 9, "magnetic_order": "none"}, "notes_on_the_results": {"notes": ["The undoped crystal's own electrons and holes change the coefficient by 10 μV/K or more up to 10¹⁹ per cm³ at 300 K, up to 10¹⁹ at 600 K and up to 10²⁰ at 900 K, and the second set's often at heavier doping and lower temperature too. Those values, of which some even have their sign reversed, hang on the gap, and on giving electrons and holes the same relaxation time. r²SCAN usually makes a gap too narrow. HSE06 gives these bands a gap of 0.34 eV.", "The bands have a gap of 0.03 eV, against a gap of 0.24 eV without spin–orbit coupling. A narrow gap or an overlap can change much with the method, and these results with it.", "Within 0.3 eV of their top, the valence bands have maxima at Γ (one valley).", "The highest power factor is sought among the dopings of 10¹⁷ to 10²¹ per cm³ that give the coefficient the carriers' own sign, and leave the Fermi level within 0.5 eV of the gap. At 300 K its coefficient is under 100 μV/K in size, so the carriers' own conduction of heat would leave a poor thermoelectric.", "The remaining notes are on the crystal's structure and ground state.", "In r²SCAN+rVV10, a gap as narrow as this crystal's is often half the real one, or less."]}, "run_times": {"this_property": ["r²SCAN single point, 2 runs (4 atoms): 4 s (75 k-points) and 8 s (320 k-points) on 4 vCPUs (AMD EPYC).", "r²SCAN single point with band energies, 3 runs (4 atoms, 196 k-points): from 7 s (bands at 7 k-points) to 11 s (bands at 117 k-points) on 4 vCPUs (AMD EPYC), summing to 25 s.", "r²SCAN+SOC single point with band energies, 2 runs (4 atoms, 196 k-points): 12 s (bands at 40 k-points) and 13 s (bands at 43 k-points) on 16 vCPUs (AMD EPYC).", "r²SCAN+SOC single point with band energies, 2 runs (4 atoms, 196 k-points): 23 s (bands at 9 k-points) and 25 s (bands at 14 k-points) on 4 vCPUs (AMD EPYC).", "BoltzTraP2, band interpolation and Boltzmann transport (4 atoms, 10 bands, 86 irreducible k-points): 22 s on 4 vCPUs (Intel Xeon).", "BoltzTraP2, band interpolation and search for valleys (4 atoms, 10 bands, 86 irreducible k-points): 19 s on 4 vCPUs (AMD EPYC).", "Together these used 15 vCPU-minutes."]}}